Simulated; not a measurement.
{"formula": "ZnCrPa2O8", "space_group": "C2/m", "property": "electric field gradients and quadrupole couplings", "method": {"name": "r²SCAN", "program": "dft", "known_error": "In our tests on 74 crystals, none a known magnet or with a U, 83 quadrupole couplings lay typically 10% from the measured ones, but small ones can be far off, and in four salts with nearly degenerate d orbitals Fe's Mössbauer splittings were mostly 1.6 to 3 times too large."}, "notes": ["The gradients are for atoms at rest. Vzz is the tensor's principal value of largest size. A coupling is the size of eQVzz/h, for the isotope's tabulated quadrupole moment Q (Stone, IAEA, INDC(NDS)-0833, 2021). A site's number counts its element's sites in the structure's order.", "Spin–orbit coupling is left out, which can move the gradients at and beside Pa. In our tests it moved some heavy elements' by next to nothing, and Bi's in Bi₂Se₃ by over half.", "The gradients are those of the magnetic state, whose order, uneven filling of the orbitals or slight distortion can give a site a gradient or an asymmetry that the structure's symmetry forbids. Where it makes a site's atoms differ, the largest is given. An NQR line leaves out the hyperfine field of that order, which would split it.", "The remaining notes are on the crystal's structure and ground state.", "Few compounds of Pa have been made, so a missing competing phase is likelier than usual.", "r²SCAN can choose the wrong magnetic order, or give one to a crystal that really has none."], "caution": "Some of these results are doubtful; see the notes after them.", "structure": {"cell": {"a": 6.3, "b": 6.611, "c": 7.166, "beta": 91.76}, "sites": [["Zn", "2a", 0, 0, 0], ["Cr", "2c", 0, 0, 0.5], ["Pa", "4i", 0.4643, 0, 0.7486], ["O", "4i", 0.2889, 0, 0.4768], ["O", "4i", 0.2969, 0, 0.0203], ["O", "8j", 0.0314, 0.1908, 0.7123]], "relaxed_in": "r²SCAN", "starting_structure": "a calculated one from the Alexandria database"}, "values": {"sites": {"Zn": {"Vzz_1e21_V_per_m2": -14.2, "asymmetry": 0.47, "Vzz_axis": "towards a neighbouring O", "isotope": "67Zn", "quadrupole_coupling_size_MHz": 41.8, "highest_NQR_line_MHz": 12.0}, "Cr": {"Vzz_1e21_V_per_m2": 9.36, "asymmetry": 0.54, "isotope": "53Cr", "quadrupole_coupling_size_MHz": 34.0, "highest_NQR_line_MHz": 17.8}, "Pa": {"Vzz_1e21_V_per_m2": null}, "O1": {"Vzz_1e21_V_per_m2": 3.1, "asymmetry": 0.6, "isotope": "17O", "quadrupole_coupling_size_MHz": 1.92, "highest_NQR_line_MHz": 0.542}, "O2": {"Vzz_1e21_V_per_m2": 4.47, "asymmetry": 0.18, "isotope": "17O", "quadrupole_coupling_size_MHz": 2.77, "highest_NQR_line_MHz": 0.826}, "O3": {"Vzz_1e21_V_per_m2": 4.3, "asymmetry": 0.16, "isotope": "17O", "quadrupole_coupling_size_MHz": 2.66, "highest_NQR_line_MHz": 0.795}}}, "ground_state": {"method": "r²SCAN", "program": "dft", "energy_above_hull_meV_per_atom": 151, "magnetic_order": "antiferromagnetic"}, "notes_on_the_results": {"notes": ["In 10²¹ V/m², Vzz comes out as +48.2 (asymmetry 0.99) at Pa. That isn't given as a value, since the f shell may be partly filled, and this calculation can't be relied on for which of its orbitals are filled.", "Where the asymmetry is near 1, Vzz's sign and axis say little.", "The remaining notes are on the crystal's structure and ground state.", "Without a U, the gap in r²SCAN of a compound with moments on an open d shell can be several times too narrow."]}, "run_times": {"this_property": ["r²SCAN single point with electric field gradients (24 atoms, 128 k-points, spin-polarised): 45 s on 16 vCPUs (Intel Xeon)."]}}